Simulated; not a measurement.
{"formula": "Al2O3", "space_group": "C2/m", "property": "band gap under pressure", "method": {"name": "r²SCAN, from cells of slightly less and more volume with the shape and atoms relaxed, at 0 K", "program": "dft", "known_error": "In our tests of r²SCAN on nine mostly stiff crystals without moments, the gap's dE/d ln V was on average 1.0 eV from the measured one and its dE/dP 7 meV per GPa, though a soft crystal's error per GPa can be many times that."}, "notes": ["The remaining notes are on the crystal's structure and ground state.", "A crystal with this formula and space group has been made, but this one began from another, predicted structure, and needn't have the same arrangement of atoms.", "The gap in r²SCAN is typically 20 to 30% too narrow, by our tests."], "structure": {"cell": {"a": 9.663, "b": 5.623, "c": 13.546, "beta": 90.57}, "sites": [["Al", "4e", 0.25, 0.25, 0], ["Al", "4i", 0.0027, 0, 0.1224], ["Al", "4i", 0.1664, 0, 0.6609], ["Al", "4i", 0.3246, 0, 0.2072], ["Al", "4i", 0.3329, 0, 0.4528], ["Al", "4i", 0.348, 0, 0.8396], ["Al", "8j", 0.0791, 0.2445, 0.34], ["O", "4i", 0.0037, 0, 0.7418], ["O", "4i", 0.1638, 0, 0.4063], ["O", "4i", 0.177, 0, 0.9165], ["O", "4i", 0.3211, 0, 0.0791], ["O", "4i", 0.3361, 0, 0.5874], ["O", "4i", 0.4945, 0, 0.7475], ["O", "8j", 0.0846, 0.2477, 0.5938], ["O", "8j", 0.0953, 0.2509, 0.0862], ["O", "8j", 0.2394, 0.2711, 0.2544]], "relaxed_in": "r²SCAN", "starting_structure": "a calculated one from the Alexandria database"}, "values": {"gap_slope_with_pressure_meV_per_GPa": 46.6, "gap_slope_with_log_volume_eV": -10.0, "least_direct_gap_slope_with_log_volume_eV": null, "hydrostatic_bulk_modulus_GPa": 215}, "measured": ["Measured on Al2O3 (phase not stated): bulk modulus 254.4 GPa (298 K, crystalline).", "Measured on Al2O3 (phase not stated): bulk modulus 251.2 GPa (adiabatic).", "Measured on Al2O3 (phase not stated): bulk modulus 250.5 GPa (isothermal, ultrasonic)."], "ground_state": {"method": "r²SCAN", "program": "dft", "energy_above_hull_meV_per_atom": 53, "band_gap_eV": 4.89, "magnetic_order": "none"}, "notes_on_the_results": {"notes": ["With 2% less and more volume (steps of 0.02 in ln V), and the shape and atoms relaxed, the pressure changes by +4.48 and −4.14 GPa, which is a bulk modulus of 215 GPa. Each 1% of volume changes a by 0.33%, b by 0.31% and c by 0.36%, and the angles too.", "The r²SCAN gap changes by +203 meV when squeezed and by −199 meV when stretched, so dE/d ln V is −10.04 eV and dE/dP is 46.6 meV per GPa.", "The least direct gap is given no slope, since the cell folds the bands of a smaller one.", "The remaining notes are on the crystal's structure and ground state.", "The crystal lies 53 meV per atom above another structure of this formula, a measured one (COD 2300448) in space group R-3c."]}, "run_times": {"this_property": ["r²SCAN relaxation in a fixed cell, 7 runs (40 atoms, 120 k-points): from 20 s (2 steps) to 35 s (5 steps) on 16 vCPUs (AMD EPYC), summing to 3.1 min.", "r²SCAN single point with band energies, 3 runs (40 atoms, 32 k-points): from 9 s (bands at 34 k-points) to 11 s (bands at 40 k-points) on 16 vCPUs (AMD EPYC), summing to 30 s.", "Together these used 58 vCPU-minutes."]}}